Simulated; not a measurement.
{"formula": "Rb3Sc3HfSe8", "space_group": "R-3m", "property": "refractive index and optical absorption", "method": {"name": "r²SCAN+rVV10 by independent particles, moved to HSE06's gap, without excitons, local fields, phonons or spin–orbit coupling", "program": "dft", "known_error": "In our tests on 54 crystals with direct gaps over 1.2 eV, it missed the refractive index measured below the gap by 3% on average, while Abbe numbers were about a quarter too high, and absorption near the edge was often only half the measured."}, "notes": ["The onsets share the error of HSE06's gap. In our tests on 150 semiconductors to which it gave 1 to 4 eV, HSE06 missed the measured gap by 0.3 eV on average, and was up to about 1 eV too narrow in ionic ones.", "The remaining notes are on the crystal's structure and ground state.", "The gap in r²SCAN+rVV10 is typically 20 to 30% too narrow, by our tests.", "With spin–orbit coupling a gap in r²SCAN+rVV10 is usually too narrow, so it needn't be nearer the real one than the gap without."], "caution": "Some of these results are doubtful; see the notes after them.", "values": {"refractive_index_at_long_wavelengths": 2.44, "electronic_permittivity": 5.98, "refractive_index_at_589_nm": 2.72, "refractive_index_at_589_nm_by_polarisation": {"across c": 2.84, "along c": 2.45}, "birefringence_at_long_wavelengths": 0.225, "birefringence_at_589_nm": 0.399, "abbe_number": null, "onset_of_direct_absorption_at_1_per_μm_eV": 2.75, "onset_above_band_gap_eV": 0.79, "onset_of_direct_absorption_at_10_per_μm_eV": 2.85, "direct_absorption_at_589_nm_per_μm": 0.076, "efficiency_of_an_ideal_solar_cell_0.5_μm_thick_by_direct_absorption_percent": 10.9}, "structure": {"cell": {"a": 7.829, "c": 24.024}, "sites": [["Rb", "9d", 0.5, 0, 0.5], ["Sc", "9e", 0.5, 0, 0], ["Hf", "3a", 0, 0, 0], ["Se", "6c", 0, 0, 0.2711], ["Se", "18h", 0.1652, 0.8348, 0.0623]], "relaxed_in": "r²SCAN+rVV10", "starting_structure": "a calculated one from the Alexandria database"}, "ground_state": {"method": "r²SCAN+rVV10", "program": "dft", "energy_above_hull_meV_per_atom": 2, "magnetic_order": "none"}, "notes_on_the_results": {"notes": ["Every transition is moved up by 0.52 eV, which makes the least direct gap 1.96 eV, as in HSE06. That is also its band gap.", "The transition across r²SCAN+rVV10's least direct gap, at Γ, is weak: its Kane energy 2|p|²/m is 0.03 eV, as a mean over polarisations (0.04 across c and 0.00 along c). That is summed over the 2 transitions within about 0.03 eV of the lowest. The first transition at that point whose mean Kane energy is 1 eV or more lies 0.82 eV higher.", "Direct absorption that is under 1 per μm, but can still matter in a thick piece, begins at the least direct gap of 1.96 eV.", "Some polarisation reaches 1 per μm at 2.36 eV, and at 3.08 eV all of them do, a spread of 0.72 eV. By axis, it is first reached at 2.36 eV across c and 3.08 eV along c.", "Up to 9 eV, the mean ε₂, smoothed by 0.1 eV, has peaks of 9.2 at 3.4 eV, 7.9 at 5.3 eV, 6.5 at 6.2 eV and 5.3 at 8.1 eV.", "Light of 589 nm lies above the direct gap, so the index there is the real part of a complex one, which we haven't tested and which can change fast with the wavelength. The mean index rises by 0.3002 from 656 to 486 nm, for an Abbe number of 5.7, which doesn't count, since the crystal absorbs at or near those wavelengths.", "Sunlight (AM1.5G) offers 15.4 mA/cm² above the band gap of 1.96 eV, of which a film 500 nm thick on a mirror, with no reflection at its front, absorbs 7.2. With only the radiative loss of a perfect absorber with that gap, a film's efficiency would be 10.9%.", "Spin–orbit coupling, which is left out, narrows the least direct gap by 0.17 eV, and may move the onsets by as much. The absorption at 589 nm could then be much stronger."]}, "run_times": {"this_property": ["HSE06 single point with band energies (15 atoms, 50 k-points, bands at 2 k-points): 50 s on 16 vCPUs (Intel Xeon).", "r²SCAN+rVV10 single point with independent-particle optics (15 atoms, 50 k-points, 203 bands, k·p interpolation between the k-points): 80 s on 4 vCPUs (Intel Xeon).", "r²SCAN+rVV10 single point with independent-particle optics (15 atoms, 50 k-points, 1 k-point for the optics, 44 empty bands): 58 s on 4 vCPUs (Intel Xeon).", "Together these used 23 vCPU-minutes."]}}